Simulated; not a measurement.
{"formula": "ScPd6As", "space_group": "P4/mmm", "property": "optical response and colour of a metal", "method": {"name": "r²SCAN", "program": "dft", "known_error": "In our tests on 21 metals, its reflectance near 633 nm missed the measured one by 4 percentage points in the median, but by 19 to 28 in copper, TiN and AuAl₂, and in an earlier test by 38 in VN."}, "notes": ["The spectrum is that of independent particles, without local fields or spin–orbit coupling. The free electrons' damping isn't calculated, but taken as 0.1 eV. The transitions between bands are smeared by 0.1 eV, and their lifetimes, which would smooth peaks and dips, are left out.", "A reflectance is a flat surface's at normal incidence, and the colour is that of its mirror reflection in daylight. They and ε are means over polarisations. The film is free-standing and has that mean ε, and the sunlight is AM1.5G. The sphere is far smaller than the wavelength, and a value for a range is a mean over photon energy.", "The lowest plasmon is taken as the first energy at which ε₁ rises through zero with an ε₂ under 2, or under 5 if that zero is sharp."], "values": {"unscreened_plasma_energy_of_free_electrons_eV": 3.44, "least_unscreened_plasma_energy_over_polarisations_eV": 3.37, "polarisation_of_plasmon_and_onset": "none, as they are those of the mean ε", "lowest_plasmon_eV": null, "interband_onset_eV": null, "reflectance_percent": {"450 nm": 60, "550 nm": 59, "633 nm": 57, "650 nm": 56}, "permittivity_at_633_nm": {"ε1": 6.2, "ε2": 30}, "interband_ε2": {"0.5 eV": 46, "0.75 eV": 42, "1 eV": 41, "1.25 eV": 27, "1.5 eV": 25, "2 eV": 29, "3 eV": 16, "5 eV": 8.5}, "colour_CIELAB": {"L*": 81, "a*": -1, "b*": -1, "C*": 2}, "sunlight_absorbed_by_an_opaque_piece_percent": 42, "daylight_through_a_10_nm_film_percent": 15, "width_of_hyperbolic_range_eV": 0.0, "absorption_of_a_small_sphere_in_water_um2_per_um3": {"400 to 700 nm": 11, "700 to 1350 nm": 4.5}, "mean_interband_ε2_from_800_to_2500_nm": 36}, "structure": {"cell": {"a": 3.944, "c": 7.909}, "sites": [["Sc", "1a", 0, 0, 0], ["Pd", "1c", 0.5, 0.5, 0], ["Pd", "1d", 0.5, 0.5, 0.5], ["Pd", "4i", 0, 0.5, 0.2541], ["As", "1b", 0, 0, 0.5]], "relaxed_in": "r²SCAN", "starting_structure": "a calculated one from the Alexandria database"}, "ground_state": {"method": "r²SCAN", "program": "dft", "energy_above_hull_meV_per_atom": 113, "magnetic_order": "none"}, "notes_on_the_results": {"notes": ["The free electrons' plasma energy is 3.44 eV (3.4 across c and 3.6 along c). The mean ε₁ first rises through zero at 0.57 eV, but with an ε₂ of 50 that is too damped to count as a plasmon. The mean ε has no plasmon up to 24 eV.", "Up to 8 eV, the mean ε₂ of the transitions between bands has a local peak of 29 at 2.0 eV. It is already over 1 at 0.3 eV, the lowest energy that is looked at, so no onset is given.", "At 633 nm, depending on the polarisation, it reflects 60% across c and 51% along c, a contrast of 9 points.", "The absorption of a small sphere of it in water has no strong, clear peak between 0.5 and 5 eV, but rises to 63 μm² per μm³ by 5 eV. The sphere's plasmon needs ε₁ near −3.5 and a small ε₂.", "From 2.15 eV to 2.41 eV, ε₁ is negative for one polarisation and positive for another, and that is the widest of several such stretches. But to count as hyperbolic it has to be larger in size than ε₂ in both, and no such range is 0.05 eV wide. Within that stretch it comes nearest at 2.32 eV, where ε is −3.7 + 26i across c and 4.9 + 32i along c."]}, "run_times": {"this_property": ["r²SCAN single point with independent-particle optics (8 atoms, 486 k-points, 142 bands, k·p interpolation between the k-points): 2.0 min on 4 vCPUs (Intel Xeon)."]}}